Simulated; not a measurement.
{"formula": "Ca3Cr2Si3O12", "space_group": "Ia-3d", "property": "a first look at the mean thermal expansion and, from orthorhombic up, each axis's", "method": {"name": "quasi-harmonic phonons in a learned potential, starting from the crystal as relaxed in r²SCAN+U (U = 1 eV on Cr)", "program": "the learned potential PET-OMat", "settings": {"potential": "PET-OMat"}, "run_in": "PET-OMat", "by_quantity": ["bulk modulus: PET-OMat, Reuss's bound at 300 K, on a structure that the potential relaxed and DFT didn't", "Grüneisen parameter, linear thermal expansion: PET-OMat, quasi-harmonic to first order, on a structure that the potential relaxed and DFT didn't, at 300 K", "heat capacity: PET-OMat, quasi-harmonic to first order, at constant pressure, on a structure that the potential relaxed and DFT didn't, at 300 K", "mean linear thermal expansion: PET-OMat, quasi-harmonic to first order, on a structure that the potential relaxed and DFT didn't"], "in_general": "The potential, not DFT, relaxes the crystal, whose phonons are calculated with it pulled and pushed. Grüneisen's relation gives the expansion, at the volume of 0 K. A potential's phonons can change erratically with strain. Which axis expands most is often wrong. The potential gives the forces and stresses. Our own scripts relax the crystal and take its compliance and force constants by finite differences, phonopy interpolates those, and the scripts sum over the modes.", "caveats": ["This first-order formula was chosen here over the full quasi-harmonic one because it matched measured expansions better, and this crystal may have been among those compared."]}, "structure": {"cell": {"a": 12.008}, "sites": [["Ca", "24c", 0.125, 0, 0.25], ["Cr", "16a", 0, 0, 0], ["Si", "24d", 0.375, 0, 0.25], ["O", "96h", 0.0392, 0.0479, 0.6545]], "relaxed_in": "r²SCAN+U (U = 1 eV on Cr)", "starting_structure": "a measured one from the Crystallography Open Database"}, "values": {"mean_linear_thermal_expansion_at_300_K_by_a_learned_potential_in_10⁻⁶/K": 8.4, "mean_linear_thermal_expansion_from_300_to_1000_K_by_a_learned_potential_in_10⁻⁶/K": 10.2, "mean_Grüneisen_parameter_at_300_K_by_a_learned_potential": 1.34, "thermal_pressure_coefficient_at_300_K_by_a_learned_potential_in_MPa/K": 3.44, "Reuss_bulk_modulus_at_300_K_by_a_learned_potential_in_GPa": "133.8 (and 140.9 at 0 K without vibrations)", "heat_capacity_at_constant_pressure_at_300_K_by_a_learned_potential_in_J/(K·mol_of_atoms)": 17.7, "thermal_expansion_along_a_at_300_K_by_a_learned_potential_in_10⁻⁶/K": 8.4, "thermal_expansion_along_b_at_300_K_by_a_learned_potential_in_10⁻⁶/K": 8.4, "thermal_expansion_along_c_at_300_K_by_a_learned_potential_in_10⁻⁶/K": 8.4}, "notes_on_the_results": {"notes": ["Thermal expansion, quasi-harmonic to first order, in the learned potential PET-OMat, which learned PBE. The potential itself relaxed the crystal, to 11.23 Å³ per atom, and every value here is for that structure, which DFT didn't relax. The phonons are on a dense mesh, with the crystal pulled and pushed a little. It leaves out electrons, spins, defects, melting and other changes of phase, and any anharmonicity beyond the modes' shift with strain. PET-OMat learned the oxides and fluorides of Cr with a Hubbard U. PET-OMat takes no spins as input, and learned mostly from parallel ones.", "At 300 K the mean linear coefficient is 8.4 × 10⁻⁶/K. The mean coefficient is 3.2 at 100 K, 6.7 at 200 K, 9.4 at 400 K, 9.9 at 500 K, 10.5 at 700 K, 10.8 at 1000 K and 10.9 at 1300 K, and averages 10.2 from 300 to 1000 K. The modes and the stiffness are kept as at 0 K, so a real crystal's coefficient usually rises further when hot.", "At 300 K the coefficient is the mean Grüneisen parameter, 1.34, times the heat capacity, 2.57 J/(K cm³), over three times the bulk modulus, 136.0 GPa by Reuss's bound, all at the volume that zero-point motion gives at 0 K. The first two multiply to the thermal pressure coefficient, by which the pressure rises at fixed volume: 3.44 MPa/K.", "The lowest third of the modes, at 205 cm⁻¹ on average and with 37% of their kinetic energy on Ca, have a Grüneisen parameter of 1.67, and add 4.6 × 10⁻⁶/K to the mean coefficient. For the middle third (375 cm⁻¹, 73% on O) those are 1.21 and 2.8, and for the highest (712 cm⁻¹, 71% on O) 0.85 and 1.1.", "Zero-point motion changes the static crystal's volume by +0.89%, and warming to 300 K by a further +0.42%. That takes the bulk modulus from the static crystal's 140.9 GPa to 133.8. The heat capacity at 300 K is 17.5 J/(K·mol of atoms) at constant volume, and 17.7 at constant pressure."]}, "run_times": {"this_calculation": ["The learned potential PET-OMat, relaxation (80 atoms): 13 s on 4 vCPUs (Intel Xeon).", "The learned potential PET-OMat, relaxation, and quasi-harmonic phonons in supercells (80-atom unit cell): 2.1 min on 16 vCPUs (Intel Xeon).", "Together these used 35 vCPU-minutes."]}}